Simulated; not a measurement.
{"formula": "Sr2Ca3Bi4", "space_group": "P2_1/c", "property": "refractive index and optical absorption", "method": {"name": "r²SCAN with spin–orbit coupling, by independent particles, with the shift that would give HSE06's gap without the coupling, and without excitons, local fields or phonons", "program": "dft"}, "notes": ["Optical spectrum by independent particles, in the DFT code with r²SCAN and spin–orbit coupling, on the structure that r²SCAN+rVV10 relaxed, without excitons, local fields or phonons. Each transition is smeared by 0.1 eV, which limits how well an onset is placed.", "The remaining notes are on the crystal's structure and ground state.", "Without spin–orbit coupling, the gap in r²SCAN+rVV10 of a compound of Pb, Bi or Po can be far wider than the real one, as it is in PbTe and Bi₂Te₃."], "caution": "Some of these results are doubtful; see the notes after them.", "structure": {"cell": {"a": 9.059, "b": 8.549, "c": 8.477, "beta": 113.03}, "sites": [["Sr", "4e", 0.3182, 0.1848, 0.4528], ["Ca", "2a", 0, 0, 0], ["Ca", "4e", 0.2765, 0.6497, 0.2803], ["Bi", "4e", 0.0033, 0.1284, 0.6275], ["Bi", "4e", 0.4015, 0.5413, 0.676]], "relaxed_in": "r²SCAN+rVV10", "starting_structure": "a calculated one from the Alexandria database"}, "values": {"refractive_index_at_589_nm": null, "onset_of_direct_absorption_at_1_per_μm_eV": null}, "ground_state": {"method": "r²SCAN+rVV10", "program": "dft", "energy_above_hull_meV_per_atom": 0, "magnetic_order": "none"}, "notes_on_the_results": {"notes": ["Since the unshifted direct gap with the coupling is so narrow, none of the figures in these notes is given as a value.", "Every transition is moved up by 0.15 eV, which without the coupling would make the least direct gap 0.34 eV, as in HSE06. The coupling narrows r²SCAN's least direct gap by 0.04 eV, to 0.14 eV, which the shift makes 0.29 eV. It narrows r²SCAN's band gap by 0.03 eV, and the same change turns the 0.22 eV in HSE06 into 0.18 eV.", "Averaged over polarisations, absorption reaches 1 per μm (10⁴ cm⁻¹) at 0.29 eV, which is 0.11 eV above the band gap of 0.18 eV, and 10 per μm at 0.51 eV. At 589 nm (2.10 eV) it is 29 per μm.", "All polarisations reach 1 per μm together, at 0.29 eV.", "Up to 7 eV, the mean ε₂, smoothed by 0.1 eV, has peaks of 15 at 0.5 eV and 13 at 2.5 eV.", "With the ions held, the mean permittivity is 21.81 in the static limit, for a long-wave index of 4.67 and a birefringence of 0.823. At 589 nm the mean refractive index is 3.91 (3.73 at 21° from a, 4.00 along b and 4.02 at 44° from c), with a birefringence of 0.292. That photon's energy lies above the direct gap, so the index there is the real part of a complex one, and can change fast with the wavelength. The mean index doesn't rise from 656 nm to 486, where it is 4.03 and 3.41, so it has no Abbe number.", "Sunlight (AM1.5G) offers 69.0 mA/cm² above the band gap of 0.18 eV, of which a film 500 nm thick on a mirror, with no reflection at its front, absorbs 68.9 by direct transitions. With only the radiative loss of a perfect absorber with that gap, the film's efficiency would be 1.1%.", "Without the coupling, by the same functional and shift, absorption would reach 1 per μm at 0.37 eV, which is 0.15 eV above its band gap of 0.22 eV; the spread between polarisations would be 0.09 eV; at 589 nm the absorption would be 19 per μm and the index 4.34; the film's efficiency would be 1.9%.", "The shift exceeds the unshifted direct gap with the coupling, so the strength of the absorption near the edge is uncertain. With the coupling the unshifted direct gap is under 0.15 eV. In this sum one k-point at so narrow a gap stands for its whole cell of the mesh, or is missed, so the absorption near the edge and the permittivity can be out several times over.", "The remaining notes are on the crystal's structure and ground state.", "Spin–orbit coupling takes the ground state's density of states at the Fermi level from 0.00 to 0.17 per eV per atom."], "on_the_method": {"known_error": "Our tests don't cover a spectrum that fails its checks."}}, "run_times": {"this_property": ["r²SCAN single point (18 atoms, 16 k-points): 18 s on 4 vCPUs (AMD EPYC).", "r²SCAN single point (18 atoms, 72 k-points): 14 s on 16 vCPUs (AMD EPYC).", "r²SCAN single point with band energies, 3 runs (18 atoms, 40 k-points): from 19 s (bands at 45 k-points) to 44 s (bands at 88 k-points) on 16 vCPUs (AMD EPYC), summing to 82 s.", "HSE06 single point with band energies, 3 runs (18 atoms, 3×3×3 k-mesh): from 37 s (bands at 12 k-points) to 65 s (bands at 14 k-points) on 32 vCPUs (AMD EPYC), summing to 2.4 min.", "r²SCAN+SOC single point with band energies (18 atoms, 36 k-points, with a search for the band edges over many further k-points): 47 s on 16 vCPUs (AMD EPYC).", "r²SCAN+SOC ground state and band symmetries (18 atoms, 4×4×4 k-mesh): 6.3 min on 16 vCPUs (AMD EPYC).", "r²SCAN+SOC single point with independent-particle optics (18 atoms, 36 k-points, 288-point k-mesh for the optics, 528 bands): 11 min on 16 vCPUs (AMD EPYC).", "r²SCAN single point with independent-particle optics, 2 runs (18 atoms, 264 bands): 81 s (36 k-points, 288-point k-mesh for the optics) and 90 s (60 k-points, 30-point k-mesh for the optics, k·p interpolation between the k-points) on 16 vCPUs (AMD EPYC).", "Together these used 7.4 vCPU-hours."]}}